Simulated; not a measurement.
{"property": "hyperfine couplings of a paramagnetic defect, as ESR and ENDOR would see them", "host": "anatase TiO₂", "formula": "TiO2", "defect": "Fe on a site of Ti", "symbol": "Fe_Ti", "charge": -1, "spin_S": "5/2", "method": "Every coupling is calculated by DFT, and not measured, in the plane-wave PAW program VASP 6.6.1 (a patched build), with the tensors as in Szász, Hornos, Marsman and Gali (Phys. Rev. B 88, 075202). Each is under its method's name: the screened hybrid HSE06; DD-PBE0, an unscreened hybrid with a share of 1/ε∞ = 0.166 of exact exchange (with ε∞ from r²SCAN in our DFT code); the meta-GGA r²SCAN; or the GGA PBEsol. With less exact exchange a trapped carrier tends to spread further. The cell has 162 sites, on r²SCAN's lattice from our DFT code, with the Γ point alone, a cutoff of 400 eV and the PAW files Fe_pv, O and Ti_sv. The starting structure and the spin came from an earlier search over sites, shapes and spins, in r²SCAN and HSE06 in our DFT code. HSE06 relaxed it at that spin, aiming at forces under 0.05 eV/Å. Each method was then made self-consistent at that one structure and spin, from HSE06's orbitals. The contact term includes VASP's perturbative term for the core's polarisation at Fe, O and Ti, which VASP finds with a GGA's potential in every method. No zero-field splitting is given, since this method can't give one for spins on heavier atoms or on separate anions. The calculation is scalar-relativistic, with no spin–orbit coupling, and so has no g shift and no orbital term. It has no vibrations either. Nuclear spins, moments and abundances are from EasySpin's table, after Stone (IAEA INDC(NDS)-0658 and 0650).", "lab_check": "For transition-metal guests' own nuclei, the method missed its check against 28 measured couplings: HSE06's median error in a coupling's size was 39%, with 8 within 30%. DD-PBE0's was 39%, r²SCAN's 51% and PBEsol's 48%. Even the 16 d³ and d⁵ ions of V to Fe, which have little orbital moment, were all too small in size in HSE06, by 30 to 57%. The 5 d⁷ and d⁸ ions of Co, Ni and Cu, whose orbital term is left out, were all too large, by 15 to 216%. For nuclei other than transition-metal guests' own, the method passed its check against 73 measured couplings of 45 centres: HSE06's median error in a coupling's size was 7%, with 65 within 30%. DD-PBE0's was 7%, r²SCAN's 10% and PBEsol's 19%. HSE06's median error in 16 measured quadrupole couplings' sizes was 8%, and 58 of 71 centres had the point group of their source's model. Signs weren't checked, and many of the measured values were read from abstracts or from others' tables. Another 8 measured centres have no finished calculation.", "known_error": "In tests in HSE06 on a few centres, the largest coupling of the atom with the most spin changed by up to 7% in a cell twice as large (5 centres, in SiC, AlN, Si₃N₄ and HfO₂), by up to 3% with a higher cutoff and finer grids (9 centres), and by under 1% when relaxed further (10). In the first two of those tests, weaker couplings changed by up to 11% and 6%. All of those were at the Γ point. For five more centres in smaller cells of InGaZnO₄, In₂O₃ and ZnO, three of them at a mean-value point, the higher cutoff and finer grids changed none by over 4%. In narrower gaps the spin reaches further, and the errors are larger: for Se⁺ in Si, in PBEsol, 512 sites on a mesh changed the nearest Si's coupling by about 20%, and a weaker one by over a factor of two. Each PAW file was tested on a few small radicals or free ions, against all-electron X2C in PySCF in the same functional, with the coupling's operator by our own code. Each isotope below has VASP's error in a for the worst test with s-like spin, and for the worst with pure p or d spin, whose a comes from polarisation alone, where there was such a test. Those errors are percentages of the all-electron HSE06 value, and a positive one lies on the side away from zero. With p or d spin, much of r²SCAN's and PBEsol's difference from HSE06 in a is this error in the core's treatment, so b and the atoms' spins compare the functionals more fairly. The field gradients weren't tested in that way. Quadrupole couplings of B, Zn, Ga, Ge and In may be somewhat off. Searching 47 defects again, with three times the random moves, found a state that was over 0.1 eV lower at 5 of their 154 stable charges (3%), all in oxides.", "definitions": "Couplings are for H = S·A·I, with the state's whole spin S, and include the sign of the isotope's magnetic moment. The isotropic part a is the contact term. The axial part b is half of the dipolar principal value of largest size, so an axial tensor has a + 2b along its axis and a − b across it. At g = 2, 28.0 MHz splits a line by 1 mT. Vzz is the electric field gradient's principal value of largest size, and η is |Vxx − Vyy|/|Vzz|. In the methods other than HSE06, b and Vzz are from the principal values whose axes lie nearest to HSE06's. An atom's spin is the net spin, in electrons, of all the space that is nearer to it than to any other atom, so a vacancy's is shared among its neighbours. The parts by angular momentum are those within its PAW sphere, which misses much of a diffuse orbital and can take in some of a neighbour's. Places are in Å from the defect's middle. They and the axes are in the Cartesian frame of the primitive cell below. A small v is a vacancy.", "notes": ["Spin lies in the d shell of Fe. Except in high-spin d⁵ and octahedral d³, the missing orbital term can change its couplings by up to a factor of three, or even their sign."], "structure_in_HSE06": {"in_words": "One Fe lies on a 6-fold site of Ti, with 6 O at 1.98 to 2.04 Å.", "atoms_as_element_x_y_z_spin": ["Fe 0.00 0.00 0.00 4.28", "O -1.93 0.00 0.45 0.09", "O 0.00 1.93 -0.44 0.09", "O 0.00 -1.93 -0.44 0.09", "O 1.93 0.00 0.45 0.09", "O 0.00 0.00 -2.04 0.11", "O 0.00 0.00 2.04 0.11"]}, "spin_on_all_atoms_by_element": {"HSE06": {"Fe": 4.28, "O": 0.62, "Ti": 0.1}, "DD-PBE0": {"Fe": 4.2, "O": 0.67, "Ti": 0.13}, "r²SCAN": {"Fe": 4.15, "O": 0.7, "Ti": 0.15}, "PBEsol": {"Fe": 3.97, "O": 0.8, "Ti": 0.23}}, "isotopes": {"⁵⁷Fe": {"I": "1/2", "γ/2π_MHz/T": 1.379, "natural_abundance_percent": 2.119, "tests_on_radicals": {"with pure d spin": {"all_electron_a_in_HSE06_MHz": -40.0, "VASP's_error_percent": {"HSE06": -3, "r²SCAN": 23, "PBEsol": 2}}}}, "¹⁷O": {"I": "5/2", "γ/2π_MHz/T": -5.774, "Q_barn": -0.0256, "natural_abundance_percent": 0.038, "tests_on_radicals": {"with s-like spin": {"all_electron_a_in_HSE06_MHz": -275, "VASP's_error_percent": {"HSE06": 3, "r²SCAN": 15, "PBEsol": 6}}, "with pure p spin": {"all_electron_a_in_HSE06_MHz": -58.8, "VASP's_error_percent": {"HSE06": 5, "r²SCAN": 69, "PBEsol": 19}}, "VASP's_error_in_b_in_HSE06_percent": 2}}, "⁴⁷Ti": {"I": "5/2", "γ/2π_MHz/T": -2.404, "Q_barn": 0.302, "natural_abundance_percent": 7.44, "tests_on_radicals": {"with pure d spin": {"all_electron_a_in_HSE06_MHz": 54.8, "VASP's_error_percent": {"HSE06": 21, "r²SCAN": -7}}, "with s-like spin": {"all_electron_a_in_HSE06_MHz": -40.1, "VASP's_error_percent": {"HSE06": -18, "r²SCAN": 28, "PBEsol": -20}}, "VASP's_error_in_b_in_HSE06_percent": 6}}}, "about_the_shells": "No symmetry was imposed on the runs. The approximate point group has those of the crystal's operations that keep the nearby atoms within 0.07 Å (0.2 Å in a flexible network, if its bonds match), and the main spins and their couplings within 15%, in HSE06 or on a mesh if one was run. Spins and tensors are averaged over it, since the supercell and its k-point often have less symmetry than the defect. Where they split like nuclei by more than that, the group found is too low. A shell is the nuclei of one element that lie about as far from the defect's middle and whose principal values match within about 5% of the largest, by symmetry or by chance. Its values are their mean, and its place, neighbours and axis are those of one of them. Only the defect's own atoms, those with the most spin and the most strongly coupled are given, and none that lies nearly as close to the defect's image in the next cell. The values are for one frozen structure, whose spin can be gathered on fewer atoms than ESR finds. A real centre that hops or tunnels between like distortions shows their average, and one on another of the host's sites may differ.", "approximate_point_group": "D2d", "shells": [{"nucleus": "⁵⁷Fe", "count": 1, "role": "the defect's own and the one with the most spin in HSE06", "place_Å": "0.00 0.00 0.00", "neighbours": "6 O at 1.98 to 2.04 Å", "spin_on_each_atom": {"HSE06": 4.282, "DD-PBE0": 4.202, "r²SCAN": 4.15, "PBEsol": 3.971}, "spin_in_its_sphere_in_HSE06": {"s": 0.012, "p": 0.02, "d": 4.214}, "isotropic_a_MHz": {"HSE06": -20.9, "DD-PBE0": -19.6, "r²SCAN": -16.8, "PBEsol": -16.4}, "core's_part_of_a_in_HSE06_MHz": -29.8, "axial_b_MHz": {"HSE06": -0.03, "DD-PBE0": -0.01, "r²SCAN": 0.02, "PBEsol": 0.09}, "principal_values_in_HSE06_MHz": [-21.0, -20.9, -20.9]}, {"nucleus": "¹⁷O", "count": 4, "place_Å": "0.00 -1.93 -0.44", "from_the_nearest_atom_with_the_most_spin_Å": 1.98, "neighbours": "2 Ti at 1.88 to 1.95 Å and 1 Fe at 1.98 Å", "spin_on_each_atom": {"HSE06": 0.093, "DD-PBE0": 0.1, "r²SCAN": 0.104, "PBEsol": 0.116}, "spin_in_its_sphere_in_HSE06": {"s": 0.008, "p": 0.071}, "isotropic_a_MHz": {"HSE06": -13.9, "DD-PBE0": -13.8, "r²SCAN": -15.2, "PBEsol": -13.5}, "core's_part_of_a_in_HSE06_MHz": 2.29, "axial_b_MHz": {"HSE06": -2.03, "DD-PBE0": -2.02, "r²SCAN": -2.02, "PBEsol": -1.85}, "principal_values_in_HSE06_MHz": [-17.9, -12.3, -11.4], "axis_of_b_in_HSE06": "0.00 0.98 0.20", "quadrupole_coupling_eQVzz/h_MHz": {"HSE06": -1.46, "DD-PBE0": -1.47, "r²SCAN": -1.39, "PBEsol": -1.47}, "η_in_HSE06": 0.4}, {"nucleus": "¹⁷O", "count": 2, "place_Å": "0.00 0.00 -2.04", "from_the_nearest_atom_with_the_most_spin_Å": 2.04, "neighbours": "2 Ti at 1.90 to 1.91 Å and 1 Fe at 2.04 Å", "spin_on_each_atom": {"HSE06": 0.109, "DD-PBE0": 0.117, "r²SCAN": 0.12, "PBEsol": 0.132}, "spin_in_its_sphere_in_HSE06": {"s": 0.007, "p": 0.088}, "isotropic_a_MHz": {"HSE06": -10.6, "DD-PBE0": -10.4, "r²SCAN": -12.1, "PBEsol": -10.0}, "core's_part_of_a_in_HSE06_MHz": 2.95, "axial_b_MHz": {"HSE06": -2.62, "DD-PBE0": -2.61, "r²SCAN": -2.59, "PBEsol": -2.33}, "principal_values_in_HSE06_MHz": [-15.8, -9.27, -6.67], "axis_of_b_in_HSE06": "0.00 0.00 1.00", "quadrupole_coupling_eQVzz/h_MHz": {"HSE06": 1.53, "DD-PBE0": 1.37, "r²SCAN": 1.21, "PBEsol": 0.93}, "η_in_HSE06": 0.51}, {"nucleus": "⁴⁷Ti", "count": 4, "place_Å": "-3.75 0.00 0.02", "from_the_nearest_atom_with_the_most_spin_Å": 3.75, "neighbours": "6 O at 1.87 to 1.99 Å", "spin_on_each_atom": {"HSE06": 0.021, "DD-PBE0": 0.025, "r²SCAN": 0.029, "PBEsol": 0.038}, "spin_in_its_sphere_in_HSE06": {"s": 0.001, "p": 0.002, "d": 0.022}, "isotropic_a_MHz": {"HSE06": -0.6, "DD-PBE0": -0.63, "r²SCAN": -0.83, "PBEsol": -0.59}, "core's_part_of_a_in_HSE06_MHz": 0.24, "axial_b_MHz": {"HSE06": -0.19, "DD-PBE0": -0.2, "r²SCAN": -0.21, "PBEsol": -0.25}, "principal_values_in_HSE06_MHz": [-0.98, -0.47, -0.36], "axis_of_b_in_HSE06": "0.98 0.00 0.17", "quadrupole_coupling_eQVzz/h_MHz": {"HSE06": -12.7, "DD-PBE0": -12.6, "r²SCAN": -12.5, "PBEsol": -12.5}, "η_in_HSE06": 0.46}, {"nucleus": "⁴⁷Ti", "count": 4, "place_Å": "0.00 -1.87 -2.39", "from_the_nearest_atom_with_the_most_spin_Å": 3.03, "neighbours": "6 O at 1.90 to 2.00 Å", "spin_on_each_atom": {"HSE06": 0.004, "DD-PBE0": 0.006, "r²SCAN": 0.007, "PBEsol": 0.014}, "spin_in_its_sphere_in_HSE06": {"p": 0.001, "d": 0.003}, "isotropic_a_MHz": {"HSE06": -0.33, "DD-PBE0": -0.36, "r²SCAN": -0.37, "PBEsol": -0.44}, "core's_part_of_a_in_HSE06_MHz": 0.04, "axial_b_MHz": {"HSE06": -0.17, "DD-PBE0": -0.17, "r²SCAN": -0.17, "PBEsol": -0.18}, "principal_values_in_HSE06_MHz": [-0.66, -0.2, -0.11], "axis_of_b_in_HSE06": "0.00 0.58 0.81", "quadrupole_coupling_eQVzz/h_MHz": {"HSE06": -4.11, "DD-PBE0": -4.16, "r²SCAN": -4.2, "PBEsol": -4.51}, "η_in_HSE06": 0.11}], "agreement_between_methods": {"about": "Each is against HSE06. The overlap is 1 − Σ|s − s′|/Σ(|s| + |s′|) over all atoms, and is 1 where their spins are the same. The counts and the mean are over the shells above that have a principal value of 5 MHz or more in HSE06, and the mean is of the changes' sizes, in the principal value whose axis lies nearest to that of HSE06's largest.", "DD-PBE0": {"overlap_of_the_atoms'_spins": 0.98, "shells_with_the_same_sign_of_a": "3 of 3", "same_strongest_shell": true, "mean_change_in_the_largest_principal_value_percent": 3}, "r²SCAN": {"overlap_of_the_atoms'_spins": 0.97, "shells_with_the_same_sign_of_a": "3 of 3", "same_strongest_shell": false, "mean_change_in_the_largest_principal_value_percent": 12}, "PBEsol": {"overlap_of_the_atoms'_spins": 0.94, "shells_with_the_same_sign_of_a": "3 of 3", "same_strongest_shell": false, "mean_change_in_the_largest_principal_value_percent": 11}}, "host_crystal": {"space_group": "I4_1/amd", "primitive_cell_Å": ["-3.7775 0.0000 0.0000", "0.0000 -3.7775 0.0000", "1.8888 1.8888 4.7904"], "supercell_matrix": [[2, -1, 2], [1, -2, -2], [4, 1, 1]], "nearest_image_Å": 12.8}, "run_times": ["a rough start in PBEsol or PBEsol+U, an HSE06 relaxation, and the couplings in HSE06 and then in the three other methods, in VASP (162 atoms): 10,403 s on 16 vCPUs (AMD EPYC)."]}